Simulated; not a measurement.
{"material": "amorphous SiO₂/largely crystalline HfO₂ with an oxide layer of 75% Nb and 25% Sc", "family": "dipole layers between amorphous silica and largely crystalline hafnia", "design": {"dopant": "Sc", "codopant": "Nb", "share": 75}, "added_cations_1e14_per_cm2": {"Nb": 5.44, "Sc": 1.81}, "method": "Learned potentials made this structure. NEP89 quenched the two films, and PET-MAD relaxed them, and then, with every mass set to 25 u, melted the middle of the stack at 5000 K, held it at 3200 K for 4.5 ps, cooled it to 1400 K in 9 ps and then to 100 K, and relaxed it. r²SCAN at 500 eV (PAW, Γ point, dipole correction) then relaxed it for up to 12 steps, towards 0.12 eV/Å. Atoms tagged 0 stayed where the potentials put them, and those tagged 2 moved as one body. The undoped stacks' and crystalline oxides' values were calculated beforehand in the DFT code, with the same PAW files. A threshold shift is the vacuum step of a blank, which is the same stack with a layer of HfO₂, less this stack's.", "check_against_measurements": "This method missed its check: for six elements, differences between mean shifts were 0.32 V off, where 0.25 was allowed and predicting no change gives 0.44. That supports a large change's direction, and not its size. The other quantities are unchecked. No measured shift was compared for Nb. Measured with Sc alone, in other stacks: −0.05 V for a whole film of its oxide, with fixed charge taken out (Adachi et al., ECS Transactions 11(4), 157, 2007).", "limits": "There is no silicon channel, gate metal or fixed charge, and the layer was put at the interface by hand. The potentials have no explicit long-range electrostatics. PET-MAD's energies favour large dipoles more than r²SCAN's do, so it probably exaggerates differences between layers. The slab's free faces can set its gap. The melt's height is fixed by an assumed volume for each oxide, which the added thickness mostly repeats.", "note": "This is one small glass. Its step scatters from glass to glass by 0.6 to 1.2 V, depending on the layer, so only the mean of many is a prediction. A state's shares are as the DFT code divides it among the atoms, and another division would give other shares.", "zero_of_the_shifts": "The blank only adds HfO₂ to HfO₂, which should shift nothing, yet its vacuum step lies 0.26 ± 0.05 V from that of the stack with no layer, for an unknown cause. So the zero of these shifts is unsure by about that much, and those from the blank were mostly more negative than the measured ones. This layer's mean shift is negative from the blank and positive from the stack with no layer, so the calculation doesn't show which way it moves a threshold.", "threshold_shift_of_all_cells_V": {"mean": -0.205, "standard_error": 0.066, "cells": 126, "mean_from_the_stack_with_no_layer": 0.056}, "r2SCAN": {"vacuum_step_hafnia_less_silica_eV": -2.225, "slab_gap_eV": 2.18, "highest_filled_state_shares": {"Si": 0.06, "O": 0.94, "Hf": 0.0, "Nb": 0.0, "Sc": 0.0}, "lowest_empty_state_shares": {"Si": 0.0, "O": 0.33, "Hf": 0.03, "Nb": 0.64, "Sc": 0.0}, "threshold_shift_V": 0.308, "largest_force_left_eV_per_angstrom": 0.094, "dopants": {"Nb": {"effective_coordination_number": 4.6, "oxygen_bond_angstrom": 1.917, "share_of_its_oxygens_on_Si": 0.16, "share_of_its_oxygens_on_Hf": 0.64}, "Sc": {"effective_coordination_number": 4.3, "oxygen_bond_angstrom": 2.012, "share_of_its_oxygens_on_Si": 0.44, "share_of_its_oxygens_on_Hf": 0.22}}, "Si_O_Si_bridges": 44, "oxygens_on_one_Si": 8, "O_O_bonds": 0}, "structure_from_the_learned_potentials": {"cell_angstrom": [10.5, 10.5, 30.0], "elements": "Si Si O O Si O Si O O O O O Si O O O Si O O O O Si O O Si O O O O O Si O O O O O O Si O O Si O O O Si O O O O O O Si O Si O O O Si O Si Si O Si Si Si Si Si O Si O Si O O O O Hf O Hf O O Hf O O Hf Hf Hf O Hf Hf O Hf O O O O O O O O Hf Hf O O O Hf Hf O Hf O O O O O Hf O O Hf Hf O O O Hf O O O O O Hf O O O Hf Hf O O O O Hf Hf Hf O O O O O O Nb O O O O Nb O Nb O O Nb Sc O O Nb O Nb O O O O O O Sc", "tags": "11101100101010010100111100111001100011101110011100100000011110100000011022212222111112112111122221212221221222112112221111211121112221221121212111111111111111111111111111", "positions_angstrom": [[8.841, 8.377, 11.694], [9.635, 3.505, 11.781], [9.236, 7.73, 10.24], [8.092, 8.083, 7.963], [0.122, 2.463, 9.23], [9.165, 7.346, 12.842], [3.524, 4.917, 7.988], [3.116, 3.634, 7.044], [3.02, 8.302, 10.514], [4.098, 6.416, 5.497], [4.32, 3.13, 11.572], [0.769, 2.7, 6.067], [2.92, 7.146, 11.692], [2.774, 8.664, 6.466], [2.64, 6.227, 7.629], [7.659, 0.305, 10.308], [5.498, 5.743, 6.129], [0.156, 3.454, 10.49], [1.29, 6.825, 5.541], [4.812, 10.078, 6.061], [5.364, 9.359, 10.225], [4.47, 4.587, 10.782], [1.461, 6.584, 11.953], [3.408, 0.516, 10.917], [6.309, 0.128, 6.255], [5.06, 5.32, 7.635], [9.139, 8.378, 15.943], [2.626, 6.331, 15.194], [3.451, 4.493, 9.521], [6.863, 2.955, 7.698], [2.055, 2.389, 7.024], [5.18, 1.767, 9.517], [3.997, 5.915, 11.574], [10.346, 6.828, 7.882], [1.585, 2.335, 8.582], [8.13, 5.674, 8.976], [4.574, 4.705, 16.226], [6.481, 10.028, 11.168], [5.738, 0.784, 11.95], [6.619, 6.899, 6.073], [9.15, 0.681, 10.971], [10.105, 1.002, 9.706], [5.996, 4.822, 10.318], [3.594, 10.123, 8.496], [2.75, 7.057, 6.236], [8.424, 4.515, 11.339], [7.545, 2.756, 9.804], [7.256, 8.829, 11.913], [6.418, 1.572, 5.496], [9.166, 7.465, 5.641], [5.853, 9.874, 14.6], [3.431, 10.082, 6.889], [10.021, 4.987, 6.13], [7.791, 7.989, 6.355], [2.642, 0.963, 6.525], [6.151, 4.342, 5.521], [6.517, 0.387, 7.84], [2.589, 7.829, 14.479], [9.613, 9.833, 11.745], [3.775, 9.665, 10.038], [4.624, 1.616, 11.046], [9.66, 3.036, 8.051], [7.538, 4.424, 9.979], [9.029, 7.041, 8.802], [10.364, 6.546, 6.271], [6.956, 3.012, 6.065], [6.589, 1.735, 8.725], [8.534, 3.008, 5.668], [9.867, 3.431, 6.476], [10.32, 4.182, 13.034], [0.218, 8.702, 15.893], [7.341, 9.453, 5.802], [5.983, 7.391, 24.498], [8.376, 9.14, 22.491], [3.176, 0.39, 24.446], [5.644, 3.93, 19.333], [5.654, 2.14, 22.687], [9.792, 0.387, 22.976], [5.983, 0.391, 24.499], [3.126, 9.141, 22.489], [0.298, 7.487, 19.089], [9.165, 6.504, 18.36], [1.602, 9.276, 18.896], [2.943, 2.096, 20.387], [0.394, 3.77, 18.794], [7.127, 9.14, 24.076], [9.716, 1.938, 18.314], [0.203, 0.393, 19.307], [4.541, 7.39, 22.972], [9.455, 4.188, 17.241], [2.921, 9.127, 20.513], [1.764, 3.783, 20.384], [3.55, 7.275, 17.51], [5.654, 5.64, 22.686], [3.125, 2.141, 22.489], [0.734, 0.387, 24.502], [3.125, 5.644, 22.49], [6.63, 3.106, 17.582], [8.424, 3.891, 24.45], [8.118, 5.713, 20.256], [1.879, 5.637, 24.077], [5.983, 3.891, 24.5], [0.404, 9.139, 22.689], [0.963, 10.132, 16.426], [7.128, 5.64, 24.077], [1.879, 2.138, 24.077], [0.159, 2.082, 15.533], [7.128, 2.139, 24.077], [0.733, 3.888, 24.504], [3.174, 3.89, 24.445], [6.948, 10.499, 19.714], [4.244, 7.309, 20.712], [8.375, 2.141, 22.492], [5.462, 7.23, 18.834], [9.588, 9.206, 18.856], [3.175, 7.391, 24.448], [9.791, 7.388, 22.977], [4.542, 3.891, 22.972], [4.271, 0.328, 20.787], [7.971, 3.123, 15.201], [9.696, 4.421, 20.194], [2.815, 5.583, 20.384], [0.403, 5.638, 22.69], [6.999, 4.095, 20.661], [1.745, 0.423, 20.704], [1.728, 7.356, 20.544], [0.403, 2.138, 22.692], [5.292, 0.364, 18.847], [4.233, 3.922, 20.881], [4.083, 5.304, 18.762], [0.735, 7.388, 24.501], [1.88, 9.137, 24.076], [9.791, 3.888, 22.978], [1.648, 1.896, 18.612], [8.424, 7.39, 24.451], [8.424, 0.389, 24.449], [9.556, 0.279, 20.873], [8.226, 9.176, 20.404], [4.543, 0.392, 22.974], [1.894, 1.656, 16.389], [5.654, 9.141, 22.686], [2.032, 3.752, 16.814], [8.375, 5.642, 22.492], [0.985, 8.255, 14.484], [4.5, 2.202, 18.998], [10.187, 5.931, 15.326], [9.073, 2.163, 16.421], [9.53, 7.379, 20.79], [7.202, 5.561, 15.783], [4.181, 9.145, 18.853], [3.046, 1.298, 14.862], [8.905, 5.879, 16.538], [3.345, 7.93, 13.086], [6.332, 3.782, 15.927], [6.953, 7.576, 20.242], [6.42, 8.243, 17.467], [2.76, 9.006, 17.293], [7.252, 9.362, 16.095], [5.462, 2.351, 15.001], [5.927, 0.395, 16.93], [4.795, 0.621, 15.382], [6.648, 5.604, 18.667], [2.985, 5.399, 16.839], [3.436, 0.353, 17.165], [1.437, 5.635, 18.584], [8.442, 0.493, 16.238], [1.012, 7.781, 17.032], [3.309, 8.93, 15.449], [9.158, 1.936, 12.004], [0.074, 6.104, 13.262]]}, "structure_after_r2SCAN": {"cell_angstrom": [10.5, 10.5, 30.0], "elements": "Si Si O O Si O Si O O O O O Si O O O Si O O O O Si O O Si O O O O O Si O O O O O O Si O O Si O O O Si O O O O O O Si O Si O O O Si O Si Si O Si Si Si Si Si O Si O Si O O O O Hf O Hf O O Hf O O Hf Hf Hf O Hf Hf O Hf O O O O O O O O Hf Hf O O O Hf Hf O Hf O O O O O Hf O O Hf Hf O O O Hf O O O O O Hf O O O Hf Hf O O O O Hf Hf Hf O O O O O O Nb O O O O Nb O Nb O O Nb Sc O O Nb O Nb O O O O O O Sc", "tags": "11101100101010010100111100111001100011101110011100100000011110100000011022212222111112112111122221212221221222112112221111211121112221221121212111111111111111111111111111", "positions_angstrom": [[8.901, 8.411, 11.7], [9.67, 3.546, 11.764], [9.262, 7.709, 10.261], [8.092, 8.083, 7.963], [0.128, 2.478, 9.218], [9.324, 7.466, 12.903], [3.524, 4.917, 7.988], [3.116, 3.634, 7.044], [3.126, 8.306, 10.519], [4.098, 6.416, 5.497], [4.344, 3.134, 11.589], [0.769, 2.7, 6.067], [3.176, 7.235, 11.761], [2.774, 8.664, 6.466], [2.64, 6.227, 7.629], [7.685, 0.33, 10.33], [5.498, 5.743, 6.129], [0.167, 3.488, 10.465], [1.29, 6.825, 5.541], [4.812, 10.078, 6.061], [5.419, 9.406, 10.216], [4.502, 4.576, 10.774], [1.723, 6.778, 12.19], [3.443, 0.515, 10.94], [6.309, 0.128, 6.255], [5.06, 5.32, 7.635], [10.102, 8.714, 16.166], [3.483, 6.704, 15.338], [3.459, 4.514, 9.534], [6.863, 2.955, 7.698], [2.055, 2.389, 7.024], [5.201, 1.769, 9.548], [4.113, 5.913, 11.6], [10.346, 6.828, 7.882], [1.585, 2.335, 8.582], [8.13, 5.674, 8.976], [5.597, 5.14, 16.324], [6.526, 10.039, 11.187], [5.769, 0.785, 11.991], [6.619, 6.899, 6.073], [9.17, 0.724, 10.978], [10.119, 1.025, 9.712], [6.016, 4.791, 10.293], [3.594, 10.123, 8.496], [2.75, 7.057, 6.236], [8.432, 4.528, 11.345], [7.576, 2.75, 9.797], [7.305, 8.825, 11.906], [6.418, 1.572, 5.496], [9.166, 7.465, 5.641], [6.829, 10.277, 14.651], [3.431, 10.082, 6.889], [10.021, 4.987, 6.13], [7.791, 7.989, 6.355], [2.642, 0.963, 6.525], [6.151, 4.342, 5.521], [6.517, 0.387, 7.84], [3.324, 8.149, 14.522], [9.647, 9.876, 11.738], [3.826, 9.689, 10.03], [4.652, 1.618, 11.076], [9.66, 3.036, 8.051], [7.559, 4.415, 9.968], [9.029, 7.041, 8.802], [10.364, 6.546, 6.271], [6.956, 3.012, 6.065], [6.589, 1.735, 8.725], [8.534, 3.008, 5.668], [9.867, 3.431, 6.476], [10.403, 4.25, 12.982], [1.162, 9.147, 16.068], [7.341, 9.453, 5.802], [7.054, 7.825, 24.57], [9.447, 9.574, 22.563], [4.247, 0.824, 24.518], [6.713, 4.364, 19.405], [6.726, 2.574, 22.759], [10.864, 0.82, 23.048], [7.054, 0.825, 24.57], [4.197, 9.575, 22.561], [1.371, 7.9, 19.199], [10.235, 6.927, 18.492], [2.693, 9.67, 18.974], [4.007, 2.522, 20.453], [1.44, 4.207, 18.859], [8.198, 9.574, 24.148], [10.758, 2.401, 18.455], [1.283, 0.809, 19.369], [5.612, 7.824, 23.043], [10.498, 4.669, 17.328], [4.018, 9.547, 20.572], [2.837, 4.205, 20.437], [4.59, 7.701, 17.557], [6.726, 6.074, 22.758], [4.196, 2.575, 22.561], [1.805, 0.821, 24.574], [4.196, 6.077, 22.561], [7.68, 3.511, 17.65], [9.495, 4.325, 24.522], [9.189, 6.141, 20.329], [2.95, 6.071, 24.148], [7.054, 4.325, 24.572], [1.475, 9.573, 22.76], [1.92, 10.569, 16.597], [8.199, 6.073, 24.148], [2.95, 2.572, 24.148], [1.141, 2.536, 15.674], [8.199, 2.573, 24.149], [1.804, 4.322, 24.576], [4.245, 4.324, 24.516], [8.028, 10.904, 19.717], [5.328, 7.759, 20.778], [9.446, 2.575, 22.564], [6.534, 7.654, 18.907], [10.671, 9.625, 18.941], [4.246, 7.824, 24.519], [10.862, 7.822, 23.048], [5.613, 4.325, 23.044], [5.353, 0.753, 20.847], [8.967, 3.496, 15.301], [10.784, 4.875, 20.294], [3.879, 6.005, 20.465], [1.474, 6.072, 22.762], [8.07, 4.519, 20.729], [2.821, 0.845, 20.765], [2.808, 7.781, 20.654], [1.474, 2.572, 22.763], [6.36, 0.796, 18.896], [5.305, 4.352, 20.954], [5.157, 5.759, 18.856], [1.806, 7.822, 24.573], [2.951, 9.571, 24.147], [10.862, 4.322, 23.049], [2.711, 2.304, 18.674], [9.496, 7.824, 24.523], [9.496, 0.823, 24.521], [10.632, 0.708, 20.939], [9.309, 9.612, 20.473], [5.614, 0.826, 23.045], [2.891, 2.084, 16.462], [6.725, 9.575, 22.758], [3.047, 4.164, 16.929], [9.446, 6.076, 22.563], [1.798, 8.74, 14.619], [5.56, 2.628, 19.063], [11.03, 6.299, 15.269], [10.062, 2.602, 16.582], [10.6, 7.824, 20.887], [8.219, 5.965, 15.918], [5.258, 9.58, 18.882], [4.01, 1.706, 14.91], [9.895, 6.392, 16.629], [3.861, 8.058, 13.032], [7.356, 4.185, 15.989], [8.03, 8.012, 20.287], [7.45, 8.64, 17.495], [3.794, 9.41, 17.319], [8.234, 9.81, 16.156], [6.435, 2.779, 15.079], [6.922, 0.814, 16.954], [5.771, 1.044, 15.399], [7.719, 6.027, 18.74], [4.003, 5.817, 16.93], [4.456, 0.745, 17.166], [2.516, 6.078, 18.673], [9.49, 0.9, 16.44], [2.007, 8.194, 17.13], [4.176, 9.236, 15.434], [9.198, 1.981, 12.015], [0.23, 6.157, 13.218]]}, "run_times": ["melt and quench of 2 cells with the learned potential PET-MAD, 64 runs (170 atoms): 2,147 to 6,907 s each on 4 vCPUs (AMD EPYC, Intel Xeon).", "r²SCAN relaxation, 126 runs (170 atoms): 148 to 974 s each on 16 vCPUs (AMD EPYC, Intel Xeon).", "HSE06 single point, 4 runs (170 atoms): 543 to 800 s each on 16 vCPUs (AMD EPYC, Intel Xeon)."]}